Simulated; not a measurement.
{"formula": "Sr2MgCuZn2", "space_group": "Ibam", "property": "electric field gradients and quadrupole couplings", "method": {"name": "r²SCAN", "program": "dft", "known_error": "In our tests on 74 crystals, 83 quadrupole couplings of various elements lay typically 10% from the measured ones, and within 25% four times in five, though small ones can be far off."}, "notes": ["The gradients are for atoms at rest. Vzz is the tensor's principal value of largest size. A coupling is the size of eQVzz/h, for the isotope's tabulated quadrupole moment Q (Stone, IAEA, INDC(NDS)-0833, 2021)."], "caution": "Some of these results are doubtful; see the notes after them.", "structure": {"cell": {"a": 7.044, "b": 14.032, "c": 6.362}, "sites": [["Sr", "8j", 0.2152, 0.3348, 0], ["Mg", "4a", 0, 0, 0.25], ["Cu", "4b", 0.5, 0, 0.25], ["Zn", "8j", 0.2224, 0.5841, 0]], "relaxed_in": "r²SCAN", "starting_structure": "a calculated one from the Alexandria database"}, "values": {"sites": {"Sr": {"Vzz_1e21_V_per_m2": -3.12, "asymmetry": 0.07, "isotope": "87Sr", "quadrupole_coupling_size_MHz": 23.0, "highest_NQR_line_MHz": 3.83}, "Mg": {"Vzz_1e21_V_per_m2": 1.34, "asymmetry": 0.38, "isotope": "25Mg", "quadrupole_coupling_size_MHz": 6.44, "highest_NQR_line_MHz": 1.88}, "Cu": {"Vzz_1e21_V_per_m2": 2.72, "asymmetry": 0.51, "Vzz_axis": "along b", "isotope": "63Cu", "quadrupole_coupling_size_MHz": 14.5, "highest_NQR_line_MHz": 7.54}, "Zn": {"Vzz_1e21_V_per_m2": -1.6, "asymmetry": 0.84, "isotope": "67Zn", "quadrupole_coupling_size_MHz": 4.71, "highest_NQR_line_MHz": 1.28}}}, "ground_state": {"method": "r²SCAN", "program": "dft", "energy_above_hull_meV_per_atom": 62, "magnetic_order": "none"}, "notes_on_the_results": {"notes": ["By Löwdin's projections, Cu's d orbitals hold 9.80 electrons, and dxy + dx²−y² − (dxz + dyz)/2 − dz² is 0.00, with z along the axis of Vzz. These counts move charge from anions to cations, so they compare only between sites with like neighbours, and to about 0.03 electron. A positive imbalance makes Vzz more positive, but uneven p orbitals, which aren't counted, often outweigh it.", "At Sr, Mg and Zn, a coarser mesh of k-points may change the gradient by up to a quarter, or by 0.04 × 10²¹ V/m² where it is small.", "Where the asymmetry is near 1, Vzz's sign and axis say little."]}, "run_times": {"this_property": ["r²SCAN single point with electric field gradients, 2 runs (12 atoms): 12 s (320 k-points) and 23 s (600 k-points) on 16 vCPUs (Intel Xeon).", "r²SCAN single point (12 atoms, 320 k-points): 27 s on 16 vCPUs (Intel Xeon).", "Together these used 17 vCPU-minutes."]}}